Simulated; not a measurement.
{"formula": "Ba2Ag4Zn3Ga", "space_group": "P-4m2", "property": "electric field gradients and quadrupole couplings", "method": {"name": "r²SCAN", "program": "dft", "known_error": "In our tests on 74 crystals, 83 quadrupole couplings of various elements lay typically 10% from the measured ones, and within 25% four times in five, though small ones can be far off."}, "notes": ["The gradients are for atoms at rest. Vzz is the tensor's principal value of largest size. A coupling is the size of eQVzz/h, for the isotope's tabulated quadrupole moment Q (Stone, IAEA, INDC(NDS)-0833, 2021). A site's number counts its element's sites in the structure's order."], "caution": "Some of these results are doubtful; see the notes after them.", "structure": {"cell": {"a": 4.746, "c": 10.342}, "sites": [["Ba", "2g", 0, 0.5, 0.2484], ["Ag", "1a", 0, 0, 0], ["Ag", "1b", 0.5, 0.5, 0], ["Ag", "2g", 0, 0.5, 0.6219], ["Zn", "1c", 0.5, 0.5, 0.5], ["Zn", "2g", 0, 0.5, 0.8815], ["Ga", "1d", 0, 0, 0.5]], "relaxed_in": "r²SCAN", "starting_structure": "a calculated one from the Alexandria database"}, "values": {"sites": {"Ba": {"Vzz_1e21_V_per_m2": 2.13, "asymmetry": 0.86, "isotope": "137Ba", "quadrupole_coupling_size_MHz": 12.2, "highest_NQR_line_MHz": 6.79}, "Ag1": {"Vzz_1e21_V_per_m2": 8.86, "asymmetry": 0.0}, "Ag2": {"Vzz_1e21_V_per_m2": 8.65, "asymmetry": 0.0}, "Ag3": {"Vzz_1e21_V_per_m2": 4.49, "asymmetry": 0.46}, "Zn1": {"Vzz_1e21_V_per_m2": 3.98, "asymmetry": 0.0, "isotope": "67Zn", "quadrupole_coupling_size_MHz": 11.8, "highest_NQR_line_MHz": 3.53}, "Zn2": {"Vzz_1e21_V_per_m2": -1.23, "asymmetry": 0.15, "isotope": "67Zn", "quadrupole_coupling_size_MHz": 3.63, "highest_NQR_line_MHz": 1.08}, "Ga": {"Vzz_1e21_V_per_m2": -1.5, "asymmetry": 0.0, "Vzz_axis": "along c", "isotope": "69Ga", "quadrupole_coupling_size_MHz": 6.2, "highest_NQR_line_MHz": 3.1}}}, "ground_state": {"method": "r²SCAN", "program": "dft", "energy_above_hull_meV_per_atom": 64, "magnetic_order": "none"}, "notes_on_the_results": {"notes": ["By Löwdin's projections, Ga's p orbital along the axis of Vzz holds 0.86 electrons, and the two across it 0.89 each on average. These counts move charge from anions to cations, so they compare only between sites with like neighbours, and to about 0.03 electron. In our tests an imbalance of under 0.2 electron followed the gradient poorly.", "At Ba, Ag1, Ag2, Ag3, Zn1 and Zn2, a coarser mesh of k-points may change the gradient by up to a quarter, or by 0.04 × 10²¹ V/m² where it is small.", "Where the asymmetry is near 1, Vzz's sign and axis say little."]}, "run_times": {"this_property": ["r²SCAN single point with electric field gradients (10 atoms, 1,690 k-points): 36 s on 16 vCPUs (AMD EPYC).", "r²SCAN single point with electric field gradients (10 atoms, 768 k-points): 63 s on 4 vCPUs (AMD EPYC).", "r²SCAN single point (10 atoms, 384 k-points): 50 s on 4 vCPUs (AMD EPYC).", "Together these used 17 vCPU-minutes."]}}